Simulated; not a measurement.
{"formula": "Ni2GaO4", "space_group": "Fd-3m", "property": "electric field gradients and quadrupole couplings", "method": {"name": "r²SCAN+U (U = 2.4 eV on Ni)", "program": "our DFT code", "known_error": "In our tests on 74 crystals, none a known magnet or with a U, 83 quadrupole couplings lay typically 10% from the measured ones, but small ones can be far off, and in four salts with nearly degenerate d orbitals Fe's Mössbauer splittings were mostly 1.6 to 3 times too large."}, "notes": ["The gradients are for atoms at rest. Vzz is the tensor's principal value of largest size. A coupling is the size of eQVzz/h, for the isotope's tabulated quadrupole moment Q (Stone, IAEA, INDC(NDS)-0833, 2021).", "The gradient at Ni is less sure than the known error says. In our repeats of gradients over 0.3 × 10²¹ V/m² that passed our other checks, our DFT code's and VASP's sizes differed by over a quarter at 17 of 48 sites of Ni and 12 of 44 of Ir, against 4% of all others.", "The gradients are those of the magnetic state, whose order, uneven filling of the orbitals or slight distortion can give a site a gradient or an asymmetry that the structure's symmetry forbids. Where it makes a site's atoms differ, the largest is given. An NQR line leaves out the hyperfine field of that order, which would split it.", "The remaining notes are on the crystal's structure and ground state.", "r²SCAN+U can choose the wrong magnetic order, or give one to a crystal that really has none."], "caution": "Some of these results are doubtful; see the notes after them.", "values": {"sites": {"Ni": {"Vzz_1e21_V_per_m2": -0.13, "asymmetry": 0.0, "isotope": "61Ni", "quadrupole_coupling_size_MHz": 0.491, "highest_NQR_line_MHz": 0.245}, "Ga": {"Vzz_1e21_V_per_m2": 0.0}, "O": {"Vzz_1e21_V_per_m2": 3.49, "asymmetry": 0.0, "Vzz_axis": "along ⟨111⟩ (towards a neighbouring Ga)", "isotope": "17O", "quadrupole_coupling_size_MHz": 2.16, "highest_NQR_line_MHz": 0.648}}}, "structure": {"origin_choice": 2, "cell": {"a": 8.224}, "sites": [["Ni", "16c", 0, 0, 0], ["Ga", "8b", 0.375, 0.375, 0.375], ["O", "32e", 0.2439, 0.2439, 0.2439]], "relaxed_in": "r²SCAN+U (U = 2.4 eV on Ni)", "starting_structure": "a calculated one from the Open Quantum Materials Database"}, "ground_state": {"method": "r²SCAN+U", "program": "our DFT code", "energy_above_hull_meV_per_atom": 14, "magnetic_order": "ferromagnetic"}, "notes_on_the_results": {"notes": ["Among the atoms of O, Vzz lies along 4 different directions.", "By Löwdin's projections, O's p orbital along the axis of Vzz holds 1.65 electrons, and the two across it 1.72 each on average. These counts move charge from anions to cations, so they compare only between sites with like neighbours, and to about 0.03 electron. In our tests an imbalance of under 0.2 electron followed the gradient poorly.", "At Ni, a coarser mesh of k-points may change the gradient by up to a quarter, or by 0.04 × 10²¹ V/m² where it is small.", "The remaining notes are on the crystal's structure and ground state.", "Learned potentials relaxed some other structures of this formula and put them higher, and DFT didn't calculate them, so one may still be lower.", "The electrons with a U may settle in several states, and this is the lowest that a search found in this cell.", "The crystal comes out as a metal with its U, which suits insulators: a U favours moments, and an order of charges or orbitals that would open a gap can be missed."]}, "run_times": {"this_property": ["Our DFT code, r²SCAN+U single point with electric field gradients (14 atoms, 11×11×11 k-mesh, spin-polarised): 19 s on 16 vCPUs (AMD EPYC).", "Our DFT code, r²SCAN+U single point with electric field gradients (14 atoms, 9×9×9 k-mesh, spin-polarised): 39 s on 4 vCPUs (AMD EPYC).", "Our DFT code, r²SCAN+U single point (14 atoms, 9×9×9 k-mesh, spin-polarised): 47 s on 4 vCPUs (AMD EPYC).", "Together these used 11 vCPU-minutes."]}}